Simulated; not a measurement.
{"fragment": "CH3OH", "formula": "CH4O", "face": "RuAl(100)", "about": "Part of a network of reactions for the thermal atomic layer deposition of RuAl on itself. The slab was cut from the crystal at rev-vdW-DF2's lattice (a = 2.993 Å), and is 8.8 Å thick, with its lowest 57% of atoms held and Al outermost. In rev-vdW-DF2 it had the lowest surface energy of 8 endings of 5 low-index faces that aren't polar, each in its smallest cell, at chemical potentials midway between those of the film's equilibria with its two neighbouring solids. In rev-vdW-DF2's tests of this slab with Cl, CO and an adatom, a finer k-mesh than the energies' moved an energy of adsorption by up to 0.02 eV (0.9%), a wider cell (where the site was the same) by 0.02 eV (0.9%), and more held layers by 0.02 eV (1.2%), where the percentages are of those energies' mean size.", "method": "Plane-wave PAW DFT. rev-vdW-DF2 made the structures and vibrations, from starts that learned potentials proposed, and r²SCAN+rVV10, optB88-vdW and RPBE are single points on those structures. optB88-vdW is close kin to rev-vdW-DF2, so their agreement shows little, and RPBE has no dispersion, so it binds large fragments too weakly. A star marks what is adsorbed. Each fragment is alone in its cell on a clean face, where a film that grows is crowded and rough. Energies are electronic, with no zero-point energy unless they say so. The slab is Al48Ru36, with its lowest 48 atoms held, in a cell of 1.07 nm² by 27.5 Å, with a dipole correction. Its k-mesh is 2×2 shifted for structures and 3×3 for energies, which are extrapolated from a Gaussian smearing of 0.2 eV. Each energy had a search for lower electronic states. rev-vdW-DF2's also tested for a magnet, and the other methods have spin only where it found one. Free molecules and solids were relaxed in rev-vdW-DF2 too, in cells and meshes of their own, and each method has one cutoff for them and the slab. Atoms count as bonded within 1.22 times the sum of their covalent radii plus 0.1 Å, and hollows of different stacking aren't told apart. Wavenumbers are with the slab held still, so by the reduced mass the stretch of a bond to one of its atoms is too low, by up to about half where that atom is much the lighter.", "search": "The learned potential PET-MAD relaxed 40 starts, which were made by docking it at random sites. It then tried 16 changes to the lowest. Another learned potential relaxed 96 more starts. DFT relaxed 3 of the proposed structures.", "known_errors": ["Against 9 binding energies of H, O and small molecules on Ru, Rh and Ir, derived from measurements, the mean absolute error was 0.33 eV (29% of the mean size) in rev-vdW-DF2, 0.49 (43%) in r²SCAN+rVV10, 0.33 (29%) in optB88-vdW and 0.29 (25%) in RPBE. In rev-vdW-DF2, all of them were too strong. RPBE's error is mostly that of NH₃ and two alkanes, which it binds too weakly or not at all. In rev-vdW-DF2, 7 differences between them of over 0.2 eV (0.61 on average) were 25% off, and 100% had the right sign. So rev-vdW-DF2 missed our pass mark (0.2 eV and 25%, with differences under 50% off and 85% right in sign). Trends between faces are barely tested. No measured case had a halogen, a precursor or a large ligand, or was on Mo or a compound.", "A random 75 early fragments were searched again, about three times as hard and from another seed. In rev-vdW-DF2 that found a state over 0.1 eV lower (3% of a mean formation energy) in 6 of them, by at most 0.8 eV. The larger ones among them had had about 50 to 65 starts on PET-MAD, where later ones have 112."], "adsorption_energy_eV": {"reaction": "CH3OH(g) → CH3OH*", "rev-vdW-DF2": -0.77, "r²SCAN+rVV10": -0.85, "optB88-vdW": -0.8, "RPBE": -0.3, "range": "0.55 eV, 81% of their mean size (0.08 eV without RPBE)", "signs": "agree"}, "formation_energy_eV": {"reaction": "CH4(g) + H2O(g) → CH3OH* + H2(g)", "rev-vdW-DF2": 0.41, "r²SCAN+rVV10": 0.42, "optB88-vdW": 0.36, "RPBE": 0.99, "range": "0.63 eV, 116% of their mean size (0.06 eV without RPBE)", "signs": "agree"}, "desorption": {"about": "Whole, by detailed balance with an ideal gas, assuming that every collision sticks with no barrier, on 15 sites a nm². It may react sooner. The adsorbate's atoms vibrate harmonically on a rigid slab, with imaginary modes and those under 50 cm⁻¹ raised to that, which understates the entropy of what is loosely bound.", "°C": [200, 300, 400], "rev-vdW-DF2_zero_point_change_on_adsorbing_eV": 0.05, "free_energy_of_adsorption_at_10_Pa_eV": {"rev-vdW-DF2": [0.43, 0.66, 0.89], "r²SCAN+rVV10": [0.34, 0.57, 0.81], "optB88-vdW": [0.4, 0.63, 0.87]}, "log10_rate_constant_per_s": {"rev-vdW-DF2": [8.7, 9.9, 10.8], "r²SCAN+rVV10": [7.8, 9.2, 10.1], "optB88-vdW": [8.4, 9.7, 10.6], "range": [0.9, 0.7, 0.7]}, "unbound_at_this_structure_or_too_weakly_bound_for_a_rate_in": ["RPBE"]}, "in_rev-vdW-DF2": {"bonded": "O to 1 Al", "bonds_to_the_slab_Å": {"O5–Al(s)": [2.03]}, "own_bonds_Å": {"C1–H2": 1.1, "C1–H3": 1.1, "C1–H4": 1.1, "C1–O5": 1.45, "O5–H6": 0.99}, "bader_charge_e": -0.15, "bader_charges_e": {"C1": 0.43, "H2": 0.03, "H3": 0.03, "H4": 0.04, "O5": -1.22, "H6": 0.55}, "work_function_eV": {"clean": 3.36, "with_it": 2.73}, "largest_move_of_a_slab_atom_Å": 0.1, "wavenumbers_cm-1": "54 81 105 159 178 272 542 947 1045 1130 1288 1408 1436 1442 2938 3022 3049 3396", "structure_Å": "C1 0.00 0.00 3.04; H2 -0.37 0.18 4.06; H3 -0.02 -1.07 2.80; H4 1.02 0.39 2.93; O5 -0.82 0.74 2.10; H6 -1.75 0.43 2.12; Al(s) -0.51 0.77 0.09"}, "run_times": ["a search for a fragment's poses with the learned potential PET-MAD (90 atoms): 168 s on 16 vCPUs (AMD EPYC).", "relaxations with a learned potential, and not DFT (90 atoms): 17 s on one shared H100.", "rev-vdW-DF2 relaxation of a slab, 4 runs (84 to 90 atoms): 28 to 661 s each on 16 vCPUs (AMD EPYC).", "rev-vdW-DF2 single point on a slab, with a search for lower electronic states, 3 runs (84 to 90 atoms): 16 to 384 s each on 16 vCPUs (AMD EPYC).", "r²SCAN+rVV10 single point on a slab, with a search for lower electronic states, 2 runs (84 to 90 atoms): 105 to 269 s each on 16 vCPUs (AMD EPYC).", "optB88-vdW single point on a slab, with a search for lower electronic states, 2 runs (84 to 90 atoms): 30 to 70 s each on 16 vCPUs (AMD EPYC).", "RPBE single point on a slab, with a search for lower electronic states, 2 runs (84 to 90 atoms): 25 to 52 s each on 16 vCPUs (AMD EPYC).", "rev-vdW-DF2 force constants of an adsorbate by finite differences in the DFT code (90 atoms): 847 s on 16 vCPUs (AMD EPYC)."]}